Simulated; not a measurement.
{"formula": "BaAg2In2", "space_group": "I4/mmm", "property": "optical response and colour of a metal", "method": {"name": "r²SCAN", "program": "dft", "known_error": "In our tests on 21 metals, its reflectance near 633 nm missed the measured one by 4 percentage points in the median, but by 19 to 28 in copper, TiN and AuAl₂, and in an earlier test by 38 in VN."}, "notes": ["The spectrum is that of independent particles, without local fields or spin–orbit coupling. The free electrons' damping isn't calculated, but taken as 0.1 eV. The transitions between bands are smeared by 0.1 eV, and their lifetimes, which would smooth peaks and dips, are left out.", "A reflectance is a flat surface's at normal incidence, and the colour is that of its mirror reflection in daylight. They and ε are means over polarisations. The film is free-standing and has that mean ε, and the sunlight is AM1.5G. The sphere is far smaller than the wavelength, and a value for a range is a mean over photon energy. The dip is the lowest clear local minimum from 390 to 750 nm, and its place is only rough.", "r²SCAN puts the filled d bands of Ag too high, so any transitions from them begin too low, in a true metal by some tenths of an eV.", "The lowest plasmon is taken as the first energy at which ε₁ rises through zero with an ε₂ under 2, or under 5 if that zero is sharp. The strongest peak of energy loss can lie far higher. Over 8 eV ε₁ often grazes zero, so the plasmon can be many eV wide, and another zero could have counted. Its energy hasn't been tested against measurement."], "caution": "The crystal's structure or ground state is in some doubt; see the notes after the results.", "structure": {"cell": {"a": 5.107, "c": 10.478}, "sites": [["Ba", "2a", 0, 0, 0], ["Ag", "4d", 0, 0.5, 0.25], ["In", "4e", 0, 0, 0.3636]], "relaxed_in": "r²SCAN", "starting_structure": "a calculated one from the Alexandria database"}, "values": {"unscreened_plasma_energy_of_free_electrons_eV": 4.3, "least_unscreened_plasma_energy_over_polarisations_eV": 4.11, "polarisation_of_plasmon_and_onset": "along c", "lowest_plasmon_eV": 9.45, "interband_onset_eV": null, "reflectance_percent": {"450 nm": 55, "550 nm": 59, "633 nm": 64, "650 nm": 66}, "permittivity_at_633_nm": {"ε1": -8.1, "ε2": 14}, "dip_in_reflectance": {"wavelength_nm": 580, "reflectance_percent": 58}, "interband_ε2": {"0.5 eV": 39, "0.75 eV": 35, "1 eV": 33, "1.25 eV": 28, "1.5 eV": 27, "2 eV": 13, "3 eV": 8.5, "5 eV": 4.7}, "plasmonic_quality_−ε1/ε2_at_633_nm": 0.6, "colour_CIELAB": {"L*": 82, "a*": -1, "b*": 4, "C*": 4}, "sunlight_absorbed_by_an_opaque_piece_percent": 36, "daylight_through_a_10_nm_film_percent": 31, "width_of_hyperbolic_range_eV": 0.0, "absorption_of_a_small_sphere_in_water_um2_per_um3": {"400 to 700 nm": 25, "700 to 1350 nm": 4.4}, "mean_interband_ε2_from_800_to_2500_nm": 32}, "ground_state": {"method": "r²SCAN", "program": "dft", "energy_above_hull_meV_per_atom": 36, "magnetic_order": "none"}, "notes_on_the_results": {"notes": ["The free electrons' plasma energy is 4.30 eV (4.1 across c and 4.7 along c). The plasmon is given for light polarised along c, where the crystal conducts best. That polarisation's ε₁ first rises through zero at 3.64 eV, but with an ε₂ of 4.5 that is too damped to count as a plasmon. With such a loss a zero counts only if its width is under a fifth of its energy, and this one's width is 0.84 eV. The lowest zero that is sharp, or has little loss, is the plasmon at 9.45 eV.", "Up to 8 eV, the mean ε₂ of the transitions between bands has a local peak of 6.2 at 4.3 eV. For light polarised along c, the ε₂ of the transitions between bands is already over 1 at 0.3 eV, the lowest energy that is looked at, so no onset is given. A clear window, in which it stays under 1 just above the plasmon, is looked for only where the plasmon lies under 5 eV.", "At 633 nm, by axis, ε is −7.3 + 17i across c and −9.7 + 7.4i along c. Depending on the polarisation, it reflects 61% across c and 71% along c, a contrast of 10 points.", "The absorption of a small sphere of it in water has no strong, clear peak between 0.5 and 5 eV, but rises to 102 μm² per μm³ by 5 eV. The sphere's plasmon needs ε₁ near −3.5 and a small ε₂.", "From 0.80 eV to 1.45 eV, ε₁ is negative for one polarisation and positive for another, and that is the widest of several such stretches. But to count as hyperbolic it has to be larger in size than ε₂ in both, and no such range is 0.05 eV wide. Within that stretch it comes nearest at 0.92 eV, where ε is 5.6 + 28i across c and −36 + 54i along c.", "The remaining notes are on the crystal's structure and ground state.", "Another structure of this formula, one built by analogy with a form of BaAu₂In₂, in space group Pnma, lies 6 meV per atom below the crystal."]}, "run_times": {"this_property": ["r²SCAN single point with independent-particle optics (5 atoms, 432 k-points, 81 bands, k·p interpolation between the k-points): 63 s on 4 vCPUs (Intel Xeon)."]}}